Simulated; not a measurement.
{"material": "amorphous SiO₂/largely crystalline HfO₂ with an oxide layer of 50% Ga and 50% In, at 10.9×10¹⁴ cations/cm²", "family": "thinner and thicker dipole layers between amorphous silica and largely crystalline hafnia", "design": {"dopant": "In", "codopant": "Ga", "share": 50, "cations": 12}, "added_cations_1e14_per_cm2": {"Ga": 5.44, "In": 5.44}, "method": "Learned potentials made this structure. NEP89 quenched the two films, and PET-MAD relaxed them, and then, with every mass set to 25 u, melted the middle of the stack at 5000 K, held it at 3200 K for 4.5 ps, cooled it to 1400 K in 9 ps and then to 100 K, and relaxed it. r²SCAN at 500 eV (PAW, Γ point, dipole correction) then relaxed it for up to 12 steps, towards 0.12 eV/Å. Atoms tagged 0 stayed where the potentials put them, and those tagged 2 moved as one body. The undoped stacks' and crystalline oxides' values were calculated beforehand in the DFT code, with the same PAW files. A threshold shift is the vacuum step of a blank, which is the same stack with a layer of HfO₂, less this stack's. The blank's layer has as many cations as this one. What HSE06 adds to the blank is taken from a blank with eight. No cell was tested for whether bonds still join the silica to the hafnia.", "check_against_measurements": "At this dose the method failed its check. With La, Al and Y, mean shifts from the blank were 0.37 V off, where predicting no shift gives 0.29, though the three came out in the measured order. From the stack with no layer, which wasn't the check's zero, they were 0.20 V off. The measured values were interpolated or scaled from other doses, and the other elements and quantities are unchecked at this one. No measured shift was compared for Ga. No measured shift was compared for In.", "limits": "There is no silicon channel, gate metal or fixed charge, and the layer was put at the interface by hand. The potentials have no explicit long-range electrostatics. PET-MAD's energies favour large dipoles more than r²SCAN's do, so it probably exaggerates differences between layers. The slab's free faces can set its gap. The melt's height is fixed by an assumed volume for each oxide, which the added thickness mostly repeats.", "note": "This is one small glass. Its step scatters from glass to glass by 0.6 to 1.2 V, depending on the layer, so only the mean of many is a prediction. A state's shares are as the DFT code divides it among the atoms, and another division would give other shares.", "zero_of_the_shifts": "The blank only adds HfO₂ to HfO₂, which should shift nothing, yet its vacuum step lies 0.41 ± 0.05 V from that of the stack with no layer, for an unknown cause. So the zero of these shifts is unsure by about that much, and those from the blank were mostly more negative than the measured ones. This layer's mean shift is negative from the blank and positive from the stack with no layer, so the calculation doesn't show which way it moves a threshold.", "threshold_shift_of_all_cells_V": {"mean": -0.045, "standard_error": 0.074, "cells": 126, "mean_from_the_stack_with_no_layer": 0.359}, "r2SCAN": {"vacuum_step_hafnia_less_silica_eV": -1.558, "slab_gap_eV": 2.484, "highest_filled_state_shares": {"Si": 0.0, "O": 0.94, "Hf": 0.01, "Ga": 0.02, "In": 0.03}, "lowest_empty_state_shares": {"Si": 0.03, "O": 0.56, "Hf": 0.03, "Ga": 0.11, "In": 0.28}, "threshold_shift_V": -0.587, "largest_force_left_eV_per_angstrom": 0.055, "dopants": {"Ga": {"effective_coordination_number": 4.13, "oxygen_bond_angstrom": 1.886, "share_of_its_oxygens_on_Si": 0.35, "share_of_its_oxygens_on_Hf": 0.3}, "In": {"effective_coordination_number": 4.62, "oxygen_bond_angstrom": 2.129, "share_of_its_oxygens_on_Si": 0.3, "share_of_its_oxygens_on_Hf": 0.35}}, "Si_O_Si_bridges": 43, "oxygens_on_one_Si": 10, "O_O_bonds": 0}, "structure_from_the_learned_potentials": {"cell_angstrom": [10.5, 10.5, 30.0], "elements": "Si O O Si O O Si O O O O O O O O O O O Si Si O Si O O O O Si Si O O Si O O Si Si O Si O Si Si O O O O Si Si O O O O O O O Si Si O O O Si Si Si O O Si O O O Si O O O Si O Hf Hf O Hf O O O Hf O O Hf O O O O O O Hf Hf Hf O O O O Hf O Hf Hf O O Hf Hf O O Hf O Hf Hf O Hf O Hf O Hf O O O O O Hf O O Hf O O O Hf O O O O O O O O O O O Hf O Hf O O O Ga O Ga In O In O O O O O In In O Ga O O Ga O Ga O In O O In Ga O", "tags": "110110010111001001101111011001000100010100000111100100100011011010001010111222122112212221121211222211121221122221121111221122121121211221221112111111111111111111111111111111", "positions_angstrom": [[5.03, 9.427, 11.197], [2.461, 6.154, 11.965], [6.627, 9.704, 5.533], [0.572, 10.278, 12.217], [8.776, 7.507, 14.271], [6.718, 4.893, 7.727], [4.509, 2.993, 8.44], [5.891, 2.908, 9.273], [7.6, 8.615, 7.825], [1.863, 0.851, 12.521], [5.11, 5.557, 11.376], [6.485, 9.451, 10.451], [5.556, 5.339, 5.39], [1.045, 4.351, 6.05], [3.99, 9.833, 10.019], [8.348, 3.036, 8.39], [1.243, 9.675, 5.664], [7.448, 4.69, 10.356], [0.947, 6.25, 11.275], [0.204, 8.68, 6.44], [4.419, 8.023, 11.832], [7.188, 7.138, 13.932], [3.447, 2.863, 13.205], [0.81, 7.527, 10.286], [4.457, 6.346, 7.509], [6.219, 8.366, 14.198], [3.867, 6.589, 11.293], [7.862, 9.688, 6.61], [9.864, 2.401, 6.353], [0.622, 4.964, 10.354], [4.021, 10.445, 8.549], [7.293, 3.114, 5.942], [2.915, 6.08, 5.416], [0.715, 3.356, 10.027], [3.371, 5.82, 8.572], [4.822, 3.277, 6.86], [7.117, 3.914, 8.97], [8.923, 8.546, 9.982], [1.555, 5.878, 6.306], [6.67, 5.948, 11.037], [3.652, 4.265, 8.989], [3.831, 10.454, 5.429], [1.917, 5.953, 7.887], [3.85, 1.557, 8.639], [6.113, 4.17, 6.388], [2.08, 2.538, 12.481], [3.486, 6.854, 9.762], [7.272, 6.607, 12.373], [1.393, 9.001, 12.811], [1.891, 1.73, 6.282], [5.171, 9.845, 7.568], [2.038, 2.892, 10.903], [8.015, 0.734, 7.098], [0.844, 2.901, 6.786], [10.089, 6.553, 14.094], [9.223, 9.119, 5.932], [2.683, 10.059, 7.714], [0.941, 3.118, 8.4], [10.498, 8.774, 9.664], [7.403, 8.45, 9.462], [2.395, 0.167, 6.227], [10.435, 6.368, 12.524], [5.534, 1.677, 15.05], [8.362, 2.306, 6.919], [0.354, 10.082, 10.613], [4.749, 7.971, 5.51], [0.517, 7.113, 6.048], [4.431, 6.442, 5.895], [6.716, 7.034, 9.813], [0.293, 8.938, 8.047], [9.965, 2.564, 10.656], [5.069, 9.499, 5.969], [8.117, 9.234, 18.869], [6.937, 2.234, 20.457], [9.506, 0.352, 19.006], [3.898, 9.11, 22.791], [5.016, 7.362, 23.08], [6.381, 0.359, 24.552], [2.43, 4.935, 18.717], [3.897, 5.616, 22.792], [5.013, 0.361, 23.077], [0.265, 2.068, 18.96], [5.238, 5.592, 18.955], [7.679, 9.105, 24.181], [3.898, 2.113, 22.79], [0.091, 7.336, 21.002], [9.149, 5.608, 22.792], [6.425, 2.105, 22.594], [8.823, 0.355, 24.602], [4.803, 0.416, 17.227], [9.316, 7.45, 19.265], [2.431, 9.109, 24.184], [1.345, 5.516, 20.47], [3.574, 3.863, 24.604], [9.961, 0.159, 17.089], [5.377, 3.896, 20.962], [8.823, 3.854, 24.601], [5.013, 3.864, 23.078], [8.828, 7.357, 24.608], [7.676, 2.104, 24.178], [4.162, 0.366, 19.159], [7.289, 10.004, 16.229], [7.465, 3.843, 16.603], [2.428, 2.111, 24.18], [4.157, 7.542, 18.89], [1.132, 3.862, 24.554], [9.15, 9.105, 22.791], [1.551, 9.044, 20.455], [8.205, 2.035, 18.69], [10.267, 7.357, 23.083], [10.263, 3.856, 23.078], [1.179, 9.1, 22.6], [7.678, 5.606, 24.181], [2.641, 0.291, 20.723], [6.807, 9.261, 20.569], [3.58, 7.364, 24.61], [1.556, 2.03, 20.518], [7.866, 6.886, 17.805], [3.004, 2.067, 18.964], [5.234, 7.383, 20.878], [6.427, 9.103, 22.596], [6.386, 7.357, 24.554], [4.03, 3.781, 19.293], [2.654, 3.831, 20.856], [6.382, 3.86, 24.552], [2.428, 5.612, 24.184], [2.569, 7.174, 20.264], [1.175, 2.105, 22.596], [7.835, 4.162, 20.058], [9.577, 3.68, 18.83], [6.426, 5.607, 22.596], [5.349, 7.56, 17.056], [1.176, 5.605, 22.598], [0.028, 3.795, 20.822], [0.157, 8.964, 19.022], [3.574, 0.363, 24.602], [9.148, 2.104, 22.788], [3.314, 9.214, 14.864], [1.137, 7.356, 24.559], [1.132, 0.361, 24.553], [5.368, 0.354, 20.895], [6.533, 5.7, 20.545], [7.829, 7.321, 20.634], [10.264, 0.356, 23.078], [9.785, 0.326, 13.086], [0.819, 7.109, 14.98], [0.782, 3.123, 13.298], [1.736, 5.16, 17.053], [10.287, 5.687, 19.068], [0.319, 3.585, 15.207], [6.223, 5.596, 16.909], [0.118, 0.322, 20.875], [3.96, 3.096, 15.137], [5.549, 2.23, 19.036], [4.717, 3.882, 16.947], [4.674, 10.36, 12.496], [2.119, 4.076, 15.578], [9.353, 2.407, 14.985], [6.228, 2.116, 17.012], [9.09, 0.351, 15.324], [7.931, 0.465, 20.68], [2.318, 7.87, 15.583], [6.834, 5.788, 14.842], [5.578, 9.092, 18.989], [3.039, 9.763, 13.092], [2.999, 9.202, 18.826], [7.952, 4.128, 14.802], [7.64, 3.477, 13.154], [5.364, 10.013, 15.286], [2.628, 6.868, 17.037], [9.685, 5.054, 14.664], [9.308, 2.532, 12.59], [6.948, 8.563, 17.472], [0.084, 4.179, 17.069]]}, "structure_after_r2SCAN": {"cell_angstrom": [10.5, 10.5, 30.0], "elements": "Si O O Si O O Si O O O O O O O O O O O Si Si O Si O O O O Si Si O O Si O O Si Si O Si O Si Si O O O O Si Si O O O O O O O Si Si O O O Si Si Si O O Si O O O Si O O O Si O Hf Hf O Hf O O O Hf O O Hf O O O O O O Hf Hf Hf O O O O Hf O Hf Hf O O Hf Hf O O Hf O Hf Hf O Hf O Hf O Hf O O O O O Hf O O Hf O O O Hf O O O O O O O O O O O Hf O Hf O O O Ga O Ga In O In O O O O O In In O Ga O O Ga O Ga O In O O In Ga O", "tags": "110110010111001001101111011001000100010100000111100100100011011010001010111222122112212221121211222211121221122221121111221122121121211221221112111111111111111111111111111111", "positions_angstrom": [[5.185, 9.45, 11.161], [2.63, 6.104, 11.959], [6.627, 9.704, 5.533], [0.87, 10.134, 12.117], [9.071, 7.456, 14.263], [6.718, 4.893, 7.727], [4.509, 2.993, 8.44], [5.882, 2.931, 9.29], [7.6, 8.615, 7.825], [2.148, 0.709, 12.396], [5.292, 5.621, 11.449], [6.622, 9.452, 10.418], [5.556, 5.339, 5.39], [1.045, 4.351, 6.05], [4.095, 9.863, 10.032], [8.348, 3.036, 8.39], [1.243, 9.675, 5.664], [7.542, 4.675, 10.32], [1.121, 6.188, 11.258], [0.204, 8.68, 6.44], [4.492, 8.067, 11.805], [7.536, 7.061, 13.773], [3.839, 2.684, 12.877], [0.907, 7.399, 10.199], [4.457, 6.346, 7.509], [6.519, 8.263, 13.949], [4.012, 6.593, 11.29], [7.862, 9.688, 6.61], [9.864, 2.401, 6.353], [0.804, 4.84, 10.439], [4.021, 10.445, 8.549], [7.293, 3.114, 5.942], [2.915, 6.08, 5.416], [0.859, 3.26, 10.01], [3.371, 5.82, 8.572], [4.822, 3.277, 6.86], [7.117, 3.914, 8.97], [9.019, 8.473, 9.974], [1.555, 5.878, 6.306], [6.836, 5.956, 10.993], [3.652, 4.265, 8.989], [3.831, 10.454, 5.429], [1.917, 5.953, 7.887], [3.85, 1.557, 8.639], [6.113, 4.17, 6.388], [2.414, 2.38, 12.276], [3.591, 6.836, 9.767], [7.646, 6.596, 12.211], [1.667, 8.864, 12.729], [1.891, 1.73, 6.282], [5.171, 9.845, 7.568], [2.236, 2.701, 10.71], [8.015, 0.734, 7.098], [0.844, 2.901, 6.786], [10.411, 6.538, 14.088], [9.223, 9.119, 5.932], [2.683, 10.059, 7.714], [0.941, 3.118, 8.4], [10.592, 8.674, 9.641], [7.5, 8.428, 9.445], [2.395, 0.167, 6.227], [10.648, 6.415, 12.503], [6.033, 1.586, 14.662], [8.362, 2.306, 6.919], [0.566, 9.958, 10.539], [4.749, 7.971, 5.51], [0.517, 7.113, 6.048], [4.431, 6.442, 5.895], [6.77, 7.028, 9.77], [0.293, 8.938, 8.047], [10.129, 2.411, 10.572], [5.069, 9.499, 5.969], [8.9, 9.069, 18.468], [7.716, 2.038, 20.072], [10.306, 0.181, 18.645], [4.757, 8.936, 22.41], [5.874, 7.188, 22.699], [7.239, 0.185, 24.171], [3.129, 4.69, 18.364], [4.755, 5.442, 22.41], [5.872, 0.187, 22.696], [1.068, 1.877, 18.604], [5.953, 5.419, 18.638], [8.538, 8.93, 23.799], [4.757, 1.939, 22.408], [0.898, 7.176, 20.609], [10.007, 5.434, 22.41], [7.283, 1.931, 22.212], [9.682, 0.181, 24.221], [5.382, 0.284, 16.856], [10.088, 7.276, 18.859], [3.289, 8.935, 23.803], [2.131, 5.358, 20.096], [4.433, 3.689, 24.222], [10.73, -0.032, 16.719], [6.196, 3.713, 20.585], [9.682, 3.679, 24.22], [5.872, 3.69, 22.696], [9.686, 7.183, 24.227], [8.534, 1.93, 23.797], [4.925, 0.194, 18.824], [7.834, 9.884, 15.896], [8.018, 3.706, 16.362], [3.286, 1.937, 23.798], [4.937, 7.401, 18.582], [1.99, 3.688, 24.172], [10.008, 8.93, 22.41], [2.327, 8.867, 20.076], [9.021, 1.868, 18.385], [11.126, 7.182, 22.702], [11.122, 3.682, 22.697], [2.037, 8.926, 22.219], [8.537, 5.432, 23.799], [3.454, 0.112, 20.369], [7.627, 9.089, 20.189], [4.438, 7.19, 24.229], [2.364, 1.857, 20.148], [8.534, 6.726, 17.478], [3.781, 1.892, 18.621], [6.068, 7.242, 20.491], [7.285, 8.929, 22.215], [7.245, 7.183, 24.173], [4.783, 3.606, 18.939], [3.464, 3.667, 20.514], [7.24, 3.686, 24.171], [3.286, 5.438, 23.802], [3.373, 6.986, 19.918], [2.033, 1.931, 22.214], [8.63, 4.002, 19.714], [10.352, 3.485, 18.542], [7.284, 5.433, 22.214], [6.01, 7.412, 16.756], [2.034, 5.431, 22.217], [0.843, 3.623, 20.462], [0.944, 8.778, 18.626], [4.432, 0.189, 24.221], [10.006, 1.93, 22.407], [3.649, 9.161, 14.787], [1.995, 7.182, 24.178], [1.991, 0.187, 24.172], [6.204, 0.216, 20.526], [7.344, 5.523, 20.169], [8.645, 7.148, 20.266], [11.122, 0.182, 22.697], [10.074, 0.16, 12.967], [1.116, 7.119, 14.989], [1.153, 3.029, 13.088], [2.396, 4.988, 16.736], [11.058, 5.522, 18.695], [0.821, 3.498, 14.924], [6.829, 5.451, 16.651], [0.944, 0.12, 20.499], [4.497, 3.033, 14.748], [6.323, 2.047, 18.647], [5.276, 3.731, 16.609], [4.94, 10.336, 12.504], [2.687, 4.041, 15.171], [9.817, 2.295, 14.778], [6.756, 1.999, 16.585], [9.619, 0.217, 15.111], [8.753, 0.274, 20.316], [2.674, 7.836, 15.522], [7.208, 5.658, 14.584], [6.358, 8.984, 18.623], [3.31, 9.613, 13.037], [3.761, 9.027, 18.482], [8.419, 4.047, 14.578], [7.985, 3.396, 12.982], [5.827, 9.943, 14.955], [3.213, 6.704, 16.781], [10.103, 4.993, 14.562], [9.599, 2.329, 12.502], [7.635, 8.424, 17.115], [0.758, 3.969, 16.762]]}, "run_times": ["melt and quench of 2 cells with the learned potential PET-MAD, 64 runs (174 atoms): 2,272 to 5,808 s each on 4 vCPUs (AMD EPYC, Intel Xeon).", "r²SCAN relaxation, 127 runs (174 atoms): 98 to 1,355 s each on 16 vCPUs (AMD EPYC, Intel Xeon).", "HSE06 single point, 4 runs (174 atoms): 565 to 763 s each on 16 vCPUs (AMD EPYC)."]}